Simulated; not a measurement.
{"material": "amorphous SiO₂/largely crystalline HfO₂ with an oxide layer of 75% Lu and 25% Sn", "family": "dipole layers between amorphous silica and largely crystalline hafnia", "design": {"dopant": "Sn", "codopant": "Lu", "share": 75}, "added_cations_1e14_per_cm2": {"Lu": 5.44, "Sn": 1.81}, "method": "Learned potentials made this structure. NEP89 quenched the two films, and PET-MAD relaxed them, and then, with every mass set to 25 u, melted the middle of the stack at 5000 K, held it at 3200 K for 4.5 ps, cooled it to 1400 K in 9 ps and then to 100 K, and relaxed it. r²SCAN at 500 eV (PAW, Γ point, dipole correction) then relaxed it for up to 12 steps, towards 0.12 eV/Å. Atoms tagged 0 stayed where the potentials put them, and those tagged 2 moved as one body. The undoped stacks' and crystalline oxides' values were calculated beforehand in the DFT code, with the same PAW files. A threshold shift is the vacuum step of a blank, which is the same stack with a layer of HfO₂, less this stack's.", "check_against_measurements": "This method missed its check: for six elements, differences between mean shifts were 0.32 V off, where 0.25 was allowed and predicting no change gives 0.44. That supports a large change's direction, and not its size. The other quantities are unchecked. No measured shift was compared for Lu. No measured shift was compared for Sn.", "limits": "There is no silicon channel, gate metal or fixed charge, and the layer was put at the interface by hand. The potentials have no explicit long-range electrostatics. PET-MAD's energies favour large dipoles more than r²SCAN's do, so it probably exaggerates differences between layers. The slab's free faces can set its gap. The melt's height is fixed by an assumed volume for each oxide, which the added thickness mostly repeats.", "note": "This is one small glass. Its step scatters from glass to glass by 0.6 to 1.2 V, depending on the layer, so only the mean of many is a prediction. A state's shares are as the DFT code divides it among the atoms, and another division would give other shares.", "zero_of_the_shifts": "The blank only adds HfO₂ to HfO₂, which should shift nothing, yet its vacuum step lies 0.26 ± 0.05 V from that of the stack with no layer, for an unknown cause. So the zero of these shifts is unsure by about that much, and those from the blank were mostly more negative than the measured ones.", "threshold_shift_of_all_cells_V": {"mean": -0.332, "standard_error": 0.072, "cells": 120, "mean_from_the_stack_with_no_layer": -0.061}, "r2SCAN": {"vacuum_step_hafnia_less_silica_eV": -0.448, "slab_gap_eV": 2.252, "highest_filled_state_shares": {"O": 0.95, "Si": 0.0, "Hf": 0.04, "Lu": 0.0, "Sn": 0.0}, "lowest_empty_state_shares": {"O": 0.58, "Si": 0.01, "Hf": 0.04, "Lu": 0.02, "Sn": 0.35}, "threshold_shift_V": -0.578, "largest_force_left_eV_per_angstrom": 1.571, "dopants": {"Lu": {"effective_coordination_number": 5.0, "oxygen_bond_angstrom": 2.185, "share_of_its_oxygens_on_Si": 0.33, "share_of_its_oxygens_on_Hf": 0.67}, "Sn": {"effective_coordination_number": 4.73, "oxygen_bond_angstrom": 2.054, "share_of_its_oxygens_on_Si": 0.25, "share_of_its_oxygens_on_Hf": 0.75}}, "Si_O_Si_bridges": 44, "oxygens_on_one_Si": 8, "O_O_bonds": 0}, "structure_from_the_learned_potentials": {"cell_angstrom": [10.5, 10.5, 29.0], "elements": "O Si O Si O O O O O O Si O Si O O O O Si O Si O O O Si O O Si O O O O Si Si Si O O Si O Si O O O O O O O Si Si Si O Si O Si Si O Si O O O O Si O Si Si O O O O O O Si O O Hf O O O O O O O Hf O O Hf O O Hf Hf Hf Hf O O O O O Hf O O O O O Hf O Hf Hf Hf O Hf O Hf Hf O O O Hf O Hf Hf O O O O Hf O O O O O O Hf O O Hf O O Hf O O Hf Hf O O O O Lu O O Lu O Lu O Lu Lu O O O O Lu O O Sn O Sn O", "tags": "100011000101101101011011100110011111000111001110001001111000010000000100112112122211122211122211212112212121122112112112212212222112221121122211111111111111111111111", "positions_angstrom": [[1.305, 3.578, 10.0], [8.499, 0.38, 6.36], [6.005, 5.307, 7.952], [9.253, 5.872, 6.895], [7.922, 4.315, 11.941], [6.996, 3.508, 9.743], [2.183, 1.842, 8.141], [8.112, 10.235, 7.803], [0.698, 2.908, 6.22], [6.023, 9.102, 9.391], [9.8, 2.844, 7.068], [7.915, 6.548, 10.594], [1.051, 2.072, 9.329], [5.594, 0.103, 7.334], [3.217, 3.944, 12.02], [7.876, 1.806, 11.826], [1.512, 9.627, 7.81], [5.802, 10.074, 10.721], [10.091, 1.973, 8.404], [9.083, 7.364, 9.751], [4.466, 4.132, 9.788], [7.318, 10.379, 5.348], [6.453, 0.855, 9.821], [4.652, 4.261, 11.4], [5.594, 3.017, 11.978], [7.854, 5.862, 6.063], [1.434, 7.113, 6.046], [9.153, 0.01, 12.643], [2.589, 8.226, 9.789], [1.994, 0.681, 5.78], [9.397, 4.352, 7.434], [8.471, 9.352, 11.716], [8.26, 1.242, 13.316], [1.729, 4.39, 11.369], [5.885, 8.227, 16.98], [6.866, 9.557, 11.834], [5.011, 2.874, 6.145], [5.503, 6.865, 5.845], [4.252, 7.87, 5.853], [5.594, 5.584, 11.647], [2.106, 5.952, 11.082], [1.24, 1.004, 10.496], [9.069, 6.907, 8.159], [4.816, 9.271, 5.137], [8.832, 8.956, 10.168], [0.714, 4.126, 12.552], [7.228, 5.764, 11.848], [2.5, 8.381, 8.201], [2.096, 2.129, 6.536], [8.59, 2.023, 6.338], [1.557, 7.459, 10.866], [5.71, 4.23, 5.564], [5.738, 3.947, 8.829], [8.343, 7.495, 13.943], [6.317, 5.094, 18.129], [7.13, 3.073, 11.297], [9.709, 7.255, 14.78], [1.685, 7.072, 7.665], [0.053, 6.23, 5.927], [9.991, 10.393, 6.054], [1.025, 9.971, 6.279], [7.422, 6.259, 13.39], [6.66, 10.376, 8.516], [6.28, 5.552, 6.351], [3.852, 8.416, 7.32], [5.303, 1.534, 5.263], [3.381, 3.003, 6.111], [5.571, 2.79, 7.69], [1.128, 8.597, 5.451], [9.162, 2.237, 14.193], [5.718, 0.02, 5.711], [2.946, 6.941, 5.36], [10.047, 2.796, 18.11], [10.078, 6.211, 16.466], [6.435, 9.216, 22.043], [8.266, 5.501, 16.429], [10.126, 0.217, 18.125], [6.432, 3.97, 22.044], [4.215, 2.552, 15.778], [8.185, 3.643, 23.855], [8.185, 8.895, 23.856], [4.683, 5.084, 22.338], [2.928, 0.12, 18.196], [1.271, 2.598, 19.99], [9.937, 1.372, 19.754], [9.934, 9.218, 22.04], [1.191, 1.201, 23.803], [8.183, 10.332, 22.33], [1.207, 4.013, 18.551], [3.05, 1.519, 19.623], [8.179, 4.066, 18.211], [9.937, 1.243, 21.849], [4.685, 1.201, 23.802], [2.931, 3.971, 22.045], [8.233, 0.156, 20.263], [10.34, 7.714, 17.774], [4.685, 10.331, 22.331], [4.699, 0.132, 20.198], [1.182, 3.641, 23.863], [1.044, 7.849, 20.005], [6.421, 0.148, 17.907], [6.434, 6.494, 21.853], [2.933, 7.747, 23.435], [8.164, 5.196, 20.212], [2.933, 2.494, 23.43], [4.353, 3.862, 17.36], [9.934, 2.497, 23.431], [8.009, 7.621, 19.479], [1.201, 9.206, 18.428], [1.179, 8.894, 23.857], [1.184, 5.082, 22.338], [9.802, 6.818, 19.724], [7.243, 8.217, 14.856], [2.936, 1.248, 21.843], [2.864, 8.005, 18.256], [2.998, 6.588, 19.706], [4.68, 3.641, 23.859], [6.408, 6.411, 19.781], [6.633, 9.89, 15.988], [9.937, 3.966, 22.044], [8.177, 1.204, 23.8], [1.264, 5.292, 20.185], [1.19, 6.454, 23.807], [1.183, 10.334, 22.33], [4.872, 7.717, 19.799], [2.938, 6.497, 21.85], [2.932, 9.222, 22.048], [9.933, 6.493, 21.853], [8.186, 6.453, 23.808], [1.49, 9.501, 16.344], [6.51, 1.19, 19.638], [6.432, 1.244, 21.844], [4.685, 8.891, 23.856], [6.435, 7.745, 23.435], [4.874, 2.483, 19.046], [8.761, 10.261, 15.771], [9.934, 7.75, 23.432], [4.623, 5.298, 20.298], [2.587, 2.653, 17.794], [6.432, 2.496, 23.428], [8.186, 5.083, 22.335], [4.684, 6.451, 23.812], [9.943, 5.257, 18.368], [7.988, 2.572, 19.582], [4.784, 10.451, 15.502], [0.477, 3.293, 14.402], [1.588, 8.494, 12.079], [7.818, 2.637, 16.813], [4.636, 9.223, 18.402], [0.683, 4.638, 16.021], [2.362, 10.46, 11.914], [0.088, 7.121, 10.241], [6.336, 6.372, 16.116], [2.71, 0.916, 16.154], [1.163, 0.06, 20.164], [2.926, 5.153, 18.182], [6.898, 0.836, 14.117], [4.422, 10.408, 11.427], [4.814, 1.552, 14.042], [0.698, 1.586, 15.683], [4.766, 5.136, 15.936], [9.406, 1.452, 16.607], [2.763, 0.985, 13.739], [0.222, 9.572, 14.779], [8.928, 8.076, 12.57]]}, "structure_after_r2SCAN": {"cell_angstrom": [10.5, 10.5, 29.0], "elements": "O Si O Si O O O O O O Si O Si O O O O Si O Si O O O Si O O Si O O O O Si Si Si O O Si O Si O O O O O O O Si Si Si O Si O Si Si O Si O O O O Si O Si Si O O O O O O Si O O Hf O O O O O O O Hf O O Hf O O Hf Hf Hf Hf O O O O O Hf O O O O O Hf O Hf Hf Hf O Hf O Hf Hf O O O Hf O Hf Hf O O O O Hf O O O O O O Hf O O Hf O O Hf O O Hf Hf O O O O Lu O O Lu O Lu O Lu Lu O O O O Lu O O Sn O Sn O", "tags": "100011000101101101011011100110011111000111001110001001111000010000000100112112122211122211122211212112212121122112112112212212222112221121122211111111111111111111111", "positions_angstrom": [[1.402, 3.526, 10.009], [8.499, 0.38, 6.36], [6.005, 5.307, 7.952], [9.253, 5.872, 6.895], [8.118, 3.984, 11.721], [7.037, 3.404, 9.62], [2.183, 1.842, 8.141], [8.112, 10.235, 7.803], [0.698, 2.908, 6.22], [6.041, 9.094, 9.392], [9.8, 2.844, 7.068], [8.021, 6.352, 10.528], [1.056, 2.052, 9.318], [5.594, 0.103, 7.334], [3.36, 3.835, 12.056], [8.111, 1.561, 11.684], [1.512, 9.627, 7.81], [5.938, 9.992, 10.769], [10.091, 1.973, 8.404], [9.174, 7.236, 9.745], [4.528, 4.125, 9.846], [7.318, 10.379, 5.348], [6.514, 0.827, 9.871], [4.811, 4.102, 11.444], [5.738, 2.772, 11.851], [7.854, 5.862, 6.063], [1.434, 7.113, 6.046], [9.372, -0.24, 12.657], [2.587, 8.234, 9.81], [1.994, 0.681, 5.78], [9.397, 4.352, 7.434], [8.651, 9.181, 11.678], [8.473, 1.048, 13.199], [1.869, 4.307, 11.382], [5.929, 7.745, 16.54], [7.041, 9.411, 11.8], [5.011, 2.874, 6.145], [5.503, 6.865, 5.845], [4.252, 7.87, 5.853], [5.824, 5.347, 11.756], [2.244, 5.879, 11.12], [1.245, 0.94, 10.449], [9.069, 6.907, 8.159], [4.816, 9.271, 5.137], [8.966, 8.833, 10.12], [0.856, 3.975, 12.555], [7.478, 5.444, 11.762], [2.5, 8.381, 8.201], [2.096, 2.129, 6.536], [8.59, 2.023, 6.338], [1.596, 7.345, 10.873], [5.71, 4.23, 5.564], [5.738, 3.947, 8.829], [8.593, 7.176, 13.76], [6.565, 4.605, 17.736], [7.26, 2.768, 11.091], [9.978, 7.125, 14.647], [1.685, 7.072, 7.665], [0.053, 6.23, 5.927], [9.991, 10.393, 6.054], [1.025, 9.971, 6.279], [7.891, 5.807, 13.297], [6.66, 10.376, 8.516], [6.28, 5.552, 6.351], [3.852, 8.416, 7.32], [5.303, 1.534, 5.263], [3.381, 3.003, 6.111], [5.571, 2.79, 7.69], [1.128, 8.597, 5.451], [9.43, 1.964, 14.131], [5.718, 0.02, 5.711], [2.946, 6.941, 5.36], [10.22, 2.261, 17.704], [10.394, 5.561, 16.076], [6.656, 8.597, 21.651], [8.564, 5.035, 15.997], [10.386, -0.341, 17.589], [6.654, 3.35, 21.652], [4.403, 2.019, 15.453], [8.407, 3.024, 23.463], [8.406, 8.275, 23.464], [4.904, 4.464, 21.946], [3.129, -0.486, 17.834], [1.464, 1.978, 19.566], [10.135, 0.72, 19.334], [10.155, 8.598, 21.648], [1.413, 0.582, 23.411], [8.405, 9.713, 21.938], [1.441, 3.418, 18.146], [3.27, 0.94, 19.266], [8.385, 3.574, 17.931], [10.158, 0.623, 21.457], [4.907, 0.582, 23.41], [3.152, 3.351, 21.653], [8.45, -0.436, 19.817], [10.598, 7.195, 17.303], [4.907, 9.712, 21.939], [4.914, -0.428, 19.821], [1.403, 3.022, 23.471], [1.196, 7.276, 19.659], [6.509, -0.358, 17.513], [6.656, 5.874, 21.461], [3.155, 7.128, 23.042], [8.404, 4.622, 19.81], [3.155, 1.875, 23.038], [4.611, 3.318, 17.012], [10.156, 1.877, 23.039], [8.222, 7.046, 19.026], [1.465, 8.582, 18.164], [1.401, 8.275, 23.465], [1.405, 4.462, 21.945], [9.991, 6.249, 19.364], [7.388, 7.85, 14.535], [3.158, 0.628, 21.451], [3.079, 7.387, 17.96], [3.25, 5.92, 19.357], [4.901, 3.022, 23.466], [6.626, 5.865, 19.428], [6.613, 9.434, 15.619], [10.158, 3.347, 21.652], [8.398, 0.585, 23.408], [1.51, 4.687, 19.78], [1.412, 5.834, 23.415], [1.404, 9.714, 21.938], [5.101, 7.128, 19.489], [3.16, 5.878, 21.458], [3.154, 8.602, 21.656], [10.155, 5.874, 21.461], [8.407, 5.834, 23.416], [1.931, 8.744, 15.852], [6.722, 0.645, 19.283], [6.654, 0.624, 21.452], [4.907, 8.272, 23.464], [6.656, 7.126, 23.043], [5.077, 1.923, 18.684], [8.783, 9.841, 15.504], [10.156, 7.13, 23.04], [4.86, 4.677, 19.873], [2.802, 2.045, 17.396], [6.653, 1.877, 23.036], [8.407, 4.464, 21.943], [4.906, 5.831, 23.42], [10.205, 4.733, 17.961], [8.224, 2.005, 19.226], [4.826, 9.978, 14.946], [1.076, 2.592, 14.033], [1.545, 8.385, 12.088], [7.82, 2.197, 16.556], [4.829, 8.629, 18.123], [1.001, 3.914, 15.739], [2.4, 10.285, 11.727], [0.177, 6.908, 10.207], [6.562, 5.864, 15.778], [2.959, 0.364, 15.847], [1.348, -0.55, 19.769], [3.152, 4.559, 17.77], [7.081, 0.686, 13.956], [4.598, 10.364, 11.566], [4.969, 1.198, 13.627], [0.75, 0.653, 15.274], [5.06, 4.56, 15.556], [9.456, 1.171, 16.179], [2.676, 1.056, 13.43], [0.066, 9.038, 15.408], [9.105, 7.836, 12.414]]}, "run_times": ["melt and quench of 2 cells with the learned potential PET-MAD, 64 runs (165 atoms): 3,863 to 7,156 s each on 4 vCPUs (AMD EPYC).", "r²SCAN relaxation, 128 runs (165 atoms): 141 to 1,082 s each on 16 vCPUs (AMD EPYC, Intel Xeon).", "HSE06 single point, 4 runs (165 atoms): 471 to 678 s each on 16 vCPUs (AMD EPYC)."]}